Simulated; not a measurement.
{"formula": "Sc2GeO5", "space_group": "C2/c", "property": "orbital make-up of the electronic states", "method": {"name": "r²SCAN, with Löwdin's projections of the states", "program": "our DFT code", "known_error": "In our tests on 61 crystals, our DFT code and VASP agreed within 0.05 eV on a centre and 1 point on a share nine times in ten, but another choice of orbitals often changes a share by 10 to 60% of itself, and typically moves a centre by 0.1 eV, or by 0.3 for an early metal's d and 0.7 for a metal's p."}, "notes": ["Our DFT code projects the states on free atoms' orbitals, made orthogonal by Löwdin's method, and our own script averages over energy, so counts and shares are approximate.", "A shell's centre is the mean energy of the middle 80% of its filled states, over all its element's atoms, and its marks are the means around their 10% and 90% points. Its count includes its share of the bonds, so a formally empty shell has one too.", "What a shell has below the lowest energy that is counted, as in the 2s bands of N, O and F, is left out, so its count can be short.", "Energies are from the valence-band top, and states are counted down to −12 eV, or −17 for Ge 4s. A shell may have gaps between its marks, so its centre is a mean and needn't be a level. Weight in a distant band can pull a mark far out, and the centre too.", "The shares of the highest filled and the lowest empty state are means over any states that are degenerate with them. Those within 0.3 eV can differ, since a flatter band nearby can outweigh that state.", "The rest of the states lies in shells that aren't named, such as most elements' outer s, or in no orbital, as between the atoms. At the lowest empty state it is so large that the named shells are a poor description. Most metals' empty p shells aren't projected on, so their neighbours' counts and shares take in part of that weight.", "The d shell of Sc is wide enough to take in part of the neighbours' states, so its weight in the filled states can be too high.", "The remaining notes are on the crystal's structure and ground state.", "A crystal with this formula and space group has been made, but this one began from another, predicted structure, and needn't have the same arrangement of atoms.", "The gap in r²SCAN is typically 20 to 30% too narrow, by our tests."], "structure": {"cell": {"a": 13.959, "b": 6.533, "c": 10.139, "beta": 120.41}, "sites": [["Sc", "8f", 0.0476, 0.2521, -0.0041], ["Sc", "8f", 0.1384, 0.3808, 0.3477], ["Ge", "8f", 0.1824, 0.1022, 0.8117], ["O", "8f", 0.0108, 0.4025, 0.3894], ["O", "8f", 0.0748, 0.0344, 0.6302], ["O", "8f", 0.131, 0.3058, 0.8701], ["O", "8f", 0.1981, 0.3346, 0.1933], ["O", "8f", 0.2028, 0.0902, 0.4412]], "relaxed_in": "r²SCAN", "starting_structure": "a calculated one from the Alexandria database"}, "values": {"filled_shells": {"Sc 3d": {"electrons_per_atom": 1.1, "centre_eV": -2.18, "lower_mark_eV": -4.3, "upper_mark_eV": -0.7}, "Ge 4s": {"electrons_per_atom": 0.5, "centre_eV": -6.51, "lower_mark_eV": -6.8, "upper_mark_eV": -5.3}, "Ge 4p": {"electrons_per_atom": 1.0, "centre_eV": -3.7, "lower_mark_eV": -4.4, "upper_mark_eV": -2.0}, "O 2p": {"electrons_per_atom": 5.0, "centre_eV": -1.85, "lower_mark_eV": -4.4, "upper_mark_eV": -0.4}}, "shares_within_0.3_eV_of_the_valence_band_top_percent": {"O 2p": 94, "Sc 3d": 4, "the rest": 2}, "shares_within_0.3_eV_of_the_conduction_band_bottom_percent": {"Sc 3d": 84, "O 2p": 5, "Ge 4s": 4, "Ge 4p": 1, "the rest": 7}, "shares_of_the_highest_filled_state_percent": {"O 2p": 92, "Sc 3d": 6, "the rest": 1}, "shares_of_the_lowest_empty_state_percent": {"Sc 3d": 30, "Ge 4s": 9, "O 2p": 6, "Ge 4p": 1, "the rest": 54}}, "ground_state": {"method": "r²SCAN", "program": "our DFT code", "energy_above_hull_meV_per_atom": 44, "magnetic_order": "none"}, "notes_on_the_results": {"notes": ["The remaining notes are on the crystal's structure and ground state.", "The crystal lies 44 meV per atom above another structure of this formula, one from the Materials Project in space group C2/c too but with its atoms arranged differently."]}, "run_times": {"this_property": ["Our DFT code, r²SCAN single point with density of states (32 atoms, 5×5×5 k-mesh, 10×10×10 k-mesh for the density of states): 2.1 min on 16 vCPUs (AMD EPYC)."]}}